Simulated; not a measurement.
{"formula": "HfMoAg", "space_group": "P4/nmm", "property": "Bader charges", "method": {"name": "r²SCAN, with Bader's analysis of the density", "program": "our DFT code", "known_error": "In our tests on over 100 crystals, our DFT code's and VASP's mean charges of an element differed by 0.01 e in the median, and by about 0.3 e at most, in perchlorates, where our DFT code's match a calculation with all the electrons."}, "notes": ["A Bader charge is not an oxidation state: in a salt it's usually smaller, and in an alloy it also counts how the atoms share the space.", "Our own script averages the atoms' charges, and gives any maximum of the density on a bond between two like atoms of a non-metal or metalloid to those atoms.", "Electrons between the atoms, as in an electride, count as an atom's unless the density has a maximum there.", "The values leave out spin–orbit coupling."], "values": {"mean_charges_e": {"Hf": 1.3, "Mo": -0.6, "Ag": -0.7}, "mean_basin_volumes_Å3": {"Hf": 14.8, "Mo": 19.3, "Ag": 19.4}}, "structure": {"origin_choice": 2, "cell": {"a": 3.309, "c": 9.772}, "sites": [["Hf", "2c", 0.25, 0.25, 0.2468], ["Mo", "2c", 0.25, 0.25, 0.9238], ["Ag", "2c", 0.25, 0.25, 0.5795]], "relaxed_in": "r²SCAN", "starting_structure": "a calculated one from the Alexandria database"}, "ground_state": {"method": "r²SCAN", "program": "our DFT code", "energy_above_hull_meV_per_atom": 35, "magnetic_order": "none"}, "run_times": {"this_property": ["Our DFT code, r²SCAN single point with Bader charges (6 atoms, 864 k-points): 18 s on 4 vCPUs (AMD EPYC)."]}}